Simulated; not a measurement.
{"formula": "Nb5Si3N", "space_group": "P6_3/mcm", "property": "orbital make-up of the electronic states", "method": {"name": "r²SCAN, with Löwdin's projections of the states", "program": "our DFT code", "known_error": "In our tests on 61 crystals, our DFT code and VASP agreed within 0.05 eV on a centre and 1 point on a share nine times in ten, but another choice of orbitals often changes a share by 10 to 60% of itself, and typically moves a centre by 0.1 eV, or by 0.3 for an early metal's d and 0.7 for a metal's p."}, "notes": ["Our DFT code projects the states on free atoms' orbitals, made orthogonal by Löwdin's method, and our own script averages over energy, so counts and shares are approximate.", "A shell's centre is the mean energy of the middle 80% of its filled states, over all its element's atoms, and its marks are the means around their 10% and 90% points. Its count includes its share of the bonds, so a formally empty shell has one too.", "What a shell has below the lowest energy that is counted, as in the 2s bands of N, O and F, is left out, so its count can be short.", "Energies are from the Fermi level, and states are counted down to −12 eV. A shell may have gaps between its marks, so its centre is a mean and needn't be a level. Weight in a distant band can pull a mark far out, and the centre too.", "Densities of states are of both spins, and are converged to about 5%, except beside narrow peaks and in dips. Those at the Fermi level are averaged over about 0.1 eV, so beside a steep edge they take in its tail.", "The rest of the states lies in shells that aren't named, such as most elements' outer s, or in no orbital, as between the atoms. Most metals' empty p shells aren't projected on, so their neighbours' counts and shares take in part of that weight."], "structure": {"cell": {"a": 7.499, "c": 5.374}, "sites": [["Nb", "4d", "1/3", "2/3", 0], ["Nb", "6g", 0.2327, 0, 0.25], ["Si", "6g", 0.5934, 0, 0.25], ["N", "2b", 0, 0, 0]], "relaxed_in": "r²SCAN", "starting_structure": "a calculated one from the Materials Project"}, "values": {"filled_shells": {"Nb 4d": {"electrons_per_atom": 4.2, "centre_eV": -3.11, "lower_mark_eV": -7.0, "upper_mark_eV": -0.7}, "Si 3p": {"electrons_per_atom": 2.8, "centre_eV": -3.81, "lower_mark_eV": -6.2, "upper_mark_eV": -2.0}, "N 2p": {"electrons_per_atom": 4.0, "centre_eV": -5.84, "lower_mark_eV": -7.1, "upper_mark_eV": -3.1}}, "states_at_the_fermi_level_per_eV_per_atom": 0.35, "mean_states_per_eV_per_atom_in_ranges_from_the_fermi_level": {"−1.5 to 0 eV": 0.4, "−0.3 to 0 eV": 0.38, "0 to 0.3 eV": 0.37, "0 to 1.5 eV": 0.6}, "shares_at_the_fermi_level_percent": {"Nb 4d": 86, "Si 3p": 6, "N 2p": 2, "the rest": 6}, "states_at_the_fermi_level_per_eV_per_atom_of_its_element": {"Nb 4d": 0.54, "Si 3p": 0.06, "N 2p": 0.076}}, "ground_state": {"method": "r²SCAN", "program": "our DFT code", "energy_above_hull_meV_per_atom": 3, "magnetic_order": "none"}, "notes_on_the_results": {"notes": ["Within 1.5 eV of the Fermi level the density of states, per eV and atom and averaged over about 0.1 eV, is highest (0.71) at +1.10 eV. Within 1.5 eV of the Fermi level it is lowest (0.31) at −1.00 eV."]}, "run_times": {"this_property": ["Our DFT code, r²SCAN single point with density of states (18 atoms, 252 k-points, 1,200-point k-mesh for the density of states): 19 s on 16 vCPUs (AMD EPYC)."]}}